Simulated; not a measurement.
{"formula": "Ba2FeTeO6", "space_group": "C2/m", "property": "band gap", "method": {"name": "HSE06, without phonons or spin–orbit coupling, but for the values that name the coupling", "program": "dft", "known_error": "In our tests on 44 magnetic insulators of 3d metals, HSE06 missed the measured gap, mostly an edge of absorption, by 0.7 eV on average, and was usually too wide."}, "notes": ["Whether the gap is direct is judged in the zone of the magnetic cell, which is twice as large as the crystal's primitive cell and folds its bands.", "That is with the moments along c, and is only an estimate, since a magnet's band edges may be other states in the two methods.", "The remaining notes are on the crystal's structure and ground state.", "r²SCAN+U can choose the wrong magnetic order, or give one to a crystal that really has none.", "With a U, an order of the d orbitals can distort a crystal far more than it really does."], "values": {"band_gap_eV": 2.45, "gap_type": "indirect", "least_direct_gap_eV": 2.53, "band_gap_with_spin_orbit_eV": 2.46, "sizes_of_the_largest_moments_within_atomic_spheres_μB": {"Fe": 3.4}}, "structure": {"cell": {"a": 10.162, "b": 5.891, "c": 10.12, "beta": 108.84}, "sites": [["Ba", "4i", 0.1277, 0, 0.386], ["Ba", "4i", 0.2867, 0, 0.8457], ["Fe", "4i", 0.4003, 0, 0.2103], ["Te", "2a", 0, 0, 0], ["Te", "2d", 0, 0.5, 0.5], ["O", "4i", 0.1833, 0, 0.1348], ["O", "4i", 0.3867, 0, 0.6218], ["O", "8j", 0.0557, 0.2316, 0.893], ["O", "8j", 0.1158, 0.2713, 0.6197]], "relaxed_in": "r²SCAN+U (U = 2.5 eV on Fe)", "starting_structure": "a calculated one from the Alexandria database"}, "ground_state": {"method": "r²SCAN+U", "program": "dft", "energy_above_hull_meV_per_atom": 37, "band_gap_eV": 1.93, "band_gap_with_spin_orbit_eV": 1.94, "magnetic_order": "antiferromagnetic"}, "notes_on_the_results": {"notes": ["The gap with spin–orbit coupling is HSE06's, plus the 0.01 eV that the coupling adds to the gap in r²SCAN+U on this structure.", "The remaining notes are on the crystal's structure and ground state.", "The crystal's relaxation began in space group R-3m with 20 atoms in the primitive cell, and didn't keep that symmetry."]}, "run_times": {"this_property": ["HSE06 single point with band energies (40 atoms, 12 k-points, bands at 4 k-points, spin-polarised): 1.9 min on 32 vCPUs (AMD EPYC)."]}}